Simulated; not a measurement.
{"formula": "Mn2P4O13", "space_group": "C222_1", "property": "electric field gradients and quadrupole couplings", "method": {"name": "r²SCAN+U (U = 1.7 eV on Mn)", "program": "dft", "known_error": "In our tests on 74 crystals, none a known magnet or with a U, 83 quadrupole couplings lay typically 10% from the measured ones, but small ones can be far off, and in four salts with nearly degenerate d orbitals Fe's Mössbauer splittings were mostly 1.6 to 3 times too large."}, "notes": ["The gradients are for atoms at rest. Vzz is the tensor's principal value of largest size. A coupling is the size of eQVzz/h, for the isotope's tabulated quadrupole moment Q (Stone, IAEA, INDC(NDS)-0833, 2021). A site's number counts its element's sites in the structure's order.", "The gradients are those of the magnetic state, whose order, uneven filling of the orbitals or slight distortion can give a site a gradient or an asymmetry that the structure's symmetry forbids. Where it makes a site's atoms differ, the largest is given. An NQR line leaves out the hyperfine field of that order, which would split it.", "The remaining notes are on the crystal's structure and ground state.", "In our tests on oxides, the gap in r²SCAN with a U missed measured ones by 0.5 eV on average, and was about as often too wide as too narrow.", "r²SCAN+U can choose the wrong magnetic order, or give one to a crystal that really has none."], "caution": "Some of these results are doubtful; see the notes after them.", "structure": {"cell": {"a": 6.969, "b": 15.646, "c": 8.225}, "sites": [["Mn", "8c", 0.219, 0.1458, 0.127], ["P", "8c", 0.2238, 0.4399, 0.2773], ["P", "8c", 0.2124, 0.3403, 0.9861], ["O", "4b", 0, 0.4401, 0.25], ["O", "8c", 0.0225, 0.3657, 0.9191], ["O", "8c", 0.1359, 0.1643, 0.3516], ["O", "8c", 0.2046, 0.0823, 0.601], ["O", "8c", 0.2082, 0.0267, 0.1756], ["O", "8c", 0.2125, 0.1291, 0.8917], ["O", "8c", 0.2178, 0.2645, 0.1004]], "relaxed_in": "r²SCAN+U (U = 1.7 eV on Mn)", "starting_structure": "a calculated one from the Materials Project"}, "values": {"sites": {"Mn": {"Vzz_1e21_V_per_m2": -2.64, "asymmetry": 0.3, "Vzz_axis": "at 85° to its shortest bond (to O)", "isotope": "55Mn", "quadrupole_coupling_size_MHz": 21.1, "highest_NQR_line_MHz": 6.22}, "P1": {"Vzz_1e21_V_per_m2": 5.77, "asymmetry": 0.64}, "P2": {"Vzz_1e21_V_per_m2": 6.11, "asymmetry": 0.39}, "O1": {"Vzz_1e21_V_per_m2": 16.3, "asymmetry": 0.05, "isotope": "17O", "quadrupole_coupling_size_MHz": 10.1, "highest_NQR_line_MHz": 3.03}, "O2": {"Vzz_1e21_V_per_m2": 9.34, "asymmetry": 0.18, "isotope": "17O", "quadrupole_coupling_size_MHz": 5.78, "highest_NQR_line_MHz": 1.72}, "O3": {"Vzz_1e21_V_per_m2": -8.72, "asymmetry": 0.96, "isotope": "17O", "quadrupole_coupling_size_MHz": 5.4, "highest_NQR_line_MHz": 1.44}, "O4": {"Vzz_1e21_V_per_m2": 13.2, "asymmetry": 0.56, "isotope": "17O", "quadrupole_coupling_size_MHz": 8.18, "highest_NQR_line_MHz": 2.33}, "O5": {"Vzz_1e21_V_per_m2": 11.6, "asymmetry": 0.19, "isotope": "17O", "quadrupole_coupling_size_MHz": 7.19, "highest_NQR_line_MHz": 2.14}, "O6": {"Vzz_1e21_V_per_m2": 10.4, "asymmetry": 0.34, "isotope": "17O", "quadrupole_coupling_size_MHz": 6.47, "highest_NQR_line_MHz": 1.9}, "O7": {"Vzz_1e21_V_per_m2": 11.2, "asymmetry": 0.18, "isotope": "17O", "quadrupole_coupling_size_MHz": 6.93, "highest_NQR_line_MHz": 2.07}}}, "ground_state": {"method": "r²SCAN+U", "program": "dft", "energy_above_hull_meV_per_atom": 40, "magnetic_order": "antiferromagnetic"}, "notes_on_the_results": {"notes": ["By Löwdin's projections, Mn's d orbitals hold 4.91 electrons, and dxy + dx²−y² − (dxz + dyz)/2 − dz² is −0.38, with z along the axis of Vzz. These counts move charge from anions to cations, so they compare only between sites with like neighbours, and to about 0.03 electron. A positive imbalance makes Vzz more positive, but uneven p orbitals, which aren't counted, often outweigh it.", "Where the asymmetry is near 1, Vzz's sign and axis say little.", "The remaining notes are on the crystal's structure and ground state.", "Another structure of this formula, one from the Materials Project in space group P2_1/c, lies 30 meV per atom below the crystal.", "The electrons with a U may settle in several states, and this is the lowest that a search found in this cell."]}, "run_times": {"this_property": ["r²SCAN+U single point with electric field gradients (76 atoms, 48 k-points, spin-polarised): 2.1 min on 16 vCPUs (AMD EPYC).", "r²SCAN+U single point (76 atoms, 48 k-points, spin-polarised): 3.7 min on 16 vCPUs (AMD EPYC).", "Together these used 92 vCPU-minutes."]}}